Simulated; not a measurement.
{"formula": "Ba(AsF6)2", "space_group": "P1", "property": "electric field gradients and quadrupole couplings", "method": {"name": "r²SCAN+rVV10", "program": "dft", "known_error": "In our tests on 74 crystals, 83 quadrupole couplings of various elements lay typically 10% from the measured ones, and within 25% four times in five, though small ones can be far off."}, "notes": ["The gradients are for atoms at rest. Vzz is the tensor's principal value of largest size. A coupling is the size of eQVzz/h, for the isotope's tabulated quadrupole moment Q (Stone, IAEA, INDC(NDS)-0833, 2021). A site's number counts its element's sites in the structure's order.", "The remaining notes are on the crystal's structure and ground state.", "The gap of a halide in r²SCAN+rVV10 is typically 25 to 35% too narrow, by our tests."], "caution": "The crystal's structure or ground state is in some doubt; see the notes after the results.", "structure": {"cell": {"a": 4.907, "b": 5.307, "c": 9.508, "alpha": 89.7, "beta": 104.37, "gamma": 117.48}, "sites": [["Ba", "1a", 0, 0, 0], ["As", "1a", 0.2495, 0.5433, 0.7354], ["As", "1a", 0.3627, 0.6747, 0.2629], ["F", "1a", 0.0426, 0.512, 0.0935], ["F", "1a", 0.3313, 0.8524, 0.8504], ["F", "1a", 0.1953, 0.2412, 0.6461], ["F", "1a", 0.1375, 0.4071, 0.348], ["F", "1a", 0.1862, 0.8836, 0.2862], ["F", "1a", 0.6294, 0.7476, 0.7139], ["F", "1a", 0.4489, 0.4612, 0.9035], ["F", "1a", 0.562, -0.0669, 0.1511], ["F", "1a", 0.5146, 0.4653, 0.2059], ["F", "1a", 0.676, 0.8453, 0.4116], ["F", "1a", 1.0668, 0.6446, 0.5895], ["F", "1a", 0.9018, 0.3549, 0.7907]], "relaxed_in": "r²SCAN+rVV10", "starting_structure": "a guess, made by putting other elements into another crystal's structure, and relaxing or resizing it with learned potentials"}, "values": {"sites": {"Ba": {"Vzz_1e21_V_per_m2": 2.46, "asymmetry": 0.7, "isotope": "137Ba", "quadrupole_coupling_size_MHz": 14.1, "highest_NQR_line_MHz": 7.59}, "As1": {"Vzz_1e21_V_per_m2": -1.71, "asymmetry": 0.6, "Vzz_axis": "at 41° to its shortest bond (to F)", "isotope": "75As", "quadrupole_coupling_size_MHz": 12.9, "highest_NQR_line_MHz": 6.8}, "As2": {"Vzz_1e21_V_per_m2": -1.64, "asymmetry": 0.68, "Vzz_axis": "at 40° to its shortest bond (to F)", "isotope": "75As", "quadrupole_coupling_size_MHz": 12.4, "highest_NQR_line_MHz": 6.64}, "F1": {"Vzz_1e21_V_per_m2": 15.8, "asymmetry": 0.28}, "F2": {"Vzz_1e21_V_per_m2": 17.4, "asymmetry": 0.2}, "F3": {"Vzz_1e21_V_per_m2": 21.4, "asymmetry": 0.04}, "F4": {"Vzz_1e21_V_per_m2": 21.2, "asymmetry": 0.04}, "F5": {"Vzz_1e21_V_per_m2": 19.5, "asymmetry": 0.14}, "F6": {"Vzz_1e21_V_per_m2": 19.4, "asymmetry": 0.14}, "F7": {"Vzz_1e21_V_per_m2": 15.9, "asymmetry": 0.27}, "F8": {"Vzz_1e21_V_per_m2": 17.4, "asymmetry": 0.2}, "F9": {"Vzz_1e21_V_per_m2": 19.0, "asymmetry": 0.11}, "F10": {"Vzz_1e21_V_per_m2": 21.8, "asymmetry": 0.02}, "F11": {"Vzz_1e21_V_per_m2": 21.9, "asymmetry": 0.03}, "F12": {"Vzz_1e21_V_per_m2": 19.0, "asymmetry": 0.11}}}, "ground_state": {"method": "r²SCAN+rVV10", "program": "dft", "energy_above_hull_meV_per_atom": 0, "magnetic_order": "none"}, "notes_on_the_results": {"notes": ["By Löwdin's projections, As1's p orbital along the axis of Vzz holds 0.56 electrons, and the two across it 0.56 each on average; As2's p orbital along the axis of Vzz holds 0.56 electrons, and the two across it 0.56 each on average. These counts move charge from anions to cations, so they compare only between sites with like neighbours, and to about 0.03 electron. In our tests an imbalance of under 0.2 electron followed the gradient poorly.", "The remaining notes are on the crystal's structure and ground state.", "The crystal's relaxation moved far from the starting structure."]}, "run_times": {"this_property": ["r²SCAN+rVV10 single point with electric field gradients (15 atoms, 192 k-points): 19 s on 16 vCPUs (AMD EPYC).", "r²SCAN+rVV10 single point (15 atoms, 192 k-points): 27 s on 16 vCPUs (AMD EPYC).", "Together these used 12 vCPU-minutes."]}}